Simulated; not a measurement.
{"formula": "BaLaInO4", "space_group": "P2_1/c", "property": "refractive index and optical absorption", "method": {"name": "r²SCAN by independent particles, moved to HSE06's gap, without excitons, local fields, phonons or spin–orbit coupling", "program": "dft", "known_error": "In our tests on 54 crystals with direct gaps over 1.2 eV, it missed the refractive index measured below the gap by 3% on average, while Abbe numbers were about a quarter too high, and absorption near the edge was often only half the measured."}, "notes": ["r²SCAN misplaces the f levels of La, so the transitions from or to them are unreliable.", "The remaining notes are on the crystal's structure and ground state.", "The gap in r²SCAN is typically 20 to 30% too narrow, by our tests."], "caution": "The crystal's structure or ground state is in some doubt; see the notes after the results.", "structure": {"cell": {"a": 9.178, "b": 6.134, "c": 8.33, "beta": 103.15}, "sites": [["Ba", "4e", 0.1443, 0.2494, 0.0277], ["La", "4e", 0.4506, 0.7482, 0.6094], ["In", "4e", 0.1657, 0.7463, 0.2931], ["O", "4e", 0.0116, 0.0122, 0.226], ["O", "4e", 0.1756, 0.6947, 0.0456], ["O", "4e", 0.3518, 0.0001, 0.8676], ["O", "4e", 0.3773, 0.5374, 0.8302]], "relaxed_in": "r²SCAN", "starting_structure": "a guess, made by putting other elements into another crystal's structure, and relaxing or resizing it with learned potentials"}, "values": {"refractive_index_at_long_wavelengths": 2.0, "electronic_permittivity": 3.99, "refractive_index_at_589_nm": 2.04, "refractive_index_at_589_nm_by_polarisation": {"at 4° from c": 2.03, "along b": 2.04, "nearly perpendicular to the bc plane": 2.05}, "birefringence_at_long_wavelengths": 0.022, "birefringence_at_589_nm": 0.024, "abbe_number": 33, "onset_of_direct_absorption_at_1_per_μm_eV": 4.66, "onset_above_band_gap_eV": 0.43, "onset_of_direct_absorption_at_10_per_μm_eV": 5.27, "direct_absorption_at_589_nm_per_μm": 0, "efficiency_of_an_ideal_solar_cell_0.5_μm_thick_by_direct_absorption_percent": 0.0}, "ground_state": {"method": "r²SCAN", "program": "dft", "energy_above_hull_meV_per_atom": 0, "magnetic_order": "none"}, "notes_on_the_results": {"notes": ["Every transition is moved up by 0.82 eV, which makes the least direct gap 4.30 eV, as in HSE06. The band gap in HSE06 is 4.22 eV, and without phonons nothing is absorbed between the two.", "The transition across r²SCAN's least direct gap, at Γ, is weak: its Kane energy 2|p|²/m is 0.71 eV, as a mean over polarisations. That is summed over the 2 transitions within about 0.03 eV of the lowest. The first transition at that point whose mean Kane energy is 1 eV or more lies 0.45 eV higher.", "Direct absorption that is under 1 per μm, but can still matter in a thick piece, begins at the least direct gap of 4.30 eV.", "Some polarisation reaches 1 per μm at 4.37 eV, and at 4.75 eV all of them do, a spread of 0.38 eV. The first polarisation lies along b and the last nearly perpendicular to the bc plane, 90° apart.", "Up to 11 eV, the mean ε₂, smoothed by 0.1 eV, has a peak of 5.5 at 8.0 eV.", "The onsets share the error of HSE06's gap. In our tests on crystals other than halides to which it gave 4 to 6 eV, HSE06 missed 14 measured band gaps by 0.4 eV on average, nearly always too narrow, and 28 edges of absorption by as much, either way.", "The remaining notes are on the crystal's structure and ground state.", "Learned potentials relaxed some other structures of this formula and put them higher, and DFT didn't calculate them, so one may still be lower."]}, "run_times": {"this_property": ["HSE06 single point with band energies (28 atoms, 12 k-points, bands at 6 k-points): 42 s on 16 vCPUs (AMD EPYC).", "r²SCAN single point with independent-particle optics, 2 runs (28 atoms, 36 k-points): 62 s (1 k-point for the optics, 115 empty bands) and 18 min (161 empty bands, k·p interpolation between the k-points) on 4 vCPUs (AMD EPYC).", "Together these used 89 vCPU-minutes."]}}